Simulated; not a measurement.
{"formula": "Zn2AlO2N", "space_group": "Cmc2_1", "property": "large polarons", "method": {"name": "r²SCAN, by Fröhlich's model and Feynman's solution of it, from the band masses, the Born charges and the vibrations at Γ", "program": "dft", "known_error": "In our tests on six simple semiconductors and halides, the electrons' coupling lay within 20% of the value that follows from measurements in five (listed by Devreese, arXiv:cond-mat/0004497) and was half of it in CuCl (whose measured phonon we took from memory), and holes, edges of d or f bands and compounds of Pb, Bi or Po weren't tested."}, "notes": ["Masses are in electron masses, at the polar phonons' energy from each band edge, and α is the Fröhlich coupling. The model leaves out short-range forces, which can trap a carrier whatever its α.", "Here k is in the reciprocal vectors of the cell that is given.", "The remaining notes are on the crystal's structure and ground state.", "The gap of an oxide of Zn, Cd, In or tetravalent Sn in r²SCAN is often half the real one."], "structure": {"cell": {"a": 9.463, "b": 5.531, "c": 5.169}, "sites": [["Zn", "8b", 0.1594, 0.1751, 0], ["Al", "4a", 0, 0.3406, 0.4963], ["O", "8b", 0.1551, 0.1761, 0.6045], ["N", "4a", 0, 0.3548, 0.1405]], "relaxed_in": "r²SCAN", "starting_structure": "a calculated one from the Alexandria database"}, "values": {"electron_frohlich_coupling": 0.94, "electron_polaron_binding_meV": 71, "electron_polaron_mass_m_e": 0.34, "hole_frohlich_coupling": 2.41, "hole_polaron_binding_meV": 187, "hole_polaron_mass_m_e": 3.2, "mean_longitudinal_polar_phonon_meV": 74}, "ground_state": {"method": "r²SCAN", "program": "dft", "energy_above_hull_meV_per_atom": 10, "magnetic_order": "none"}, "notes_on_the_results": {"notes": ["ε∞ is 4.13 and ε₀ is 8.88, and 1/ε∞ − 1/ε₀, as a mean over directions, is 0.129. The longitudinal polar modes that screen most lie between 41 and 104 meV.", "Electrons, at Γ: the conductivity mass is 0.29, and α uses ⟨√m⟩² = 0.28. Summed over the polar modes, α is 0.94, and with a mean phonon of 74 meV the length √(ħ/2mω) is 13.6 Å. The polaron is bound by 70.6 meV, and its mass is 0.34.", "Holes, at a point near k = (0, 0.06, 0): the conductivity mass is 1.6, and α uses ⟨√m⟩² = 1.9. Summed over the polar modes, α is 2.41, and with a mean phonon of 75 meV the length √(ħ/2mω) is 5.2 Å. The polaron is bound by 187 meV, and its mass is 3.2. With the band's anisotropy, the coupling adds to the polaron's mass, to first order, as α = 3.46 would in a round band. By direction and band, the masses run from about 0.55 to 4.4 or more, so one mass stands for them only roughly. So heavy a carrier, with so short a length, may really be a small polaron, which this model doesn't describe. The band is no ellipsoid, and by a rough estimate its warping could change the polaron's mass by a tenth to a fifth.", "Each band within 0.12 eV of an edge is calculated out to 0.4 Å⁻¹ from it, and interpolated smoothly between the calculated directions. The conductivity mass is from the carriers' mean squared speed in those bands, by Boltzmann's weights. Their kT is set to two fifths of the phonons' energy, so that a parabolic band's current would be carried at that energy.", "For the coupling and the range of masses, a band is taken as a parabola in each direction, which understates α and the polaron's mass where it flattens further out. Where it doesn't reach the phonons' energy, the parabola is fitted where it comes nearest to that, and is rough. In the coupling, a split-off band counts by its Boltzmann factor at 300 K, or is left out if it's over 0.04 eV away and flat in some direction. A polaron's mass is the conductivity mass times the factor that Feynman's whole solution gives for the ellipsoid that best fits its band."]}, "run_times": {"this_property": ["r²SCAN DFPT Γ-point phonons, permittivity and Born charges with their ground state (12 atoms, 120 k-points, further k-points of its own for the field's response): 38 s on 16 vCPUs (AMD EPYC).", "r²SCAN single point with band energies, 6 runs (12 atoms, 72 k-points): from 8 s (bands at 7 k-points) to 28 s (bands at 169 k-points) on 4 vCPUs, summing to 90 s.", "Together these used 16 vCPU-minutes."]}}